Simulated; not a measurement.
{"formula": "CaNi2O4", "space_group": "I4_1/amd", "property": "magnetic ordering temperature, exchange couplings and magnons", "method": {"name": "r²SCAN+U (U = 2.4 eV on Ni) fit to collinear orders' energies, with a classical Monte Carlo", "program": "The DFT code and UppASD 6.0.2", "known_error": "On oxides and fluorides with a U it was mostly too low, and came within a quarter of the measured ordering temperature for 7 of 9 in our first test but only 1 of 11 in a second, where it gave 0.1 to 2 times the measured one, and it was far too high for a ferromagnetic iodide."}, "notes": ["The couplings are from the energies of collinear orders, with the relaxed crystal held. 14 runs were made, in cells of up to 28 atoms. The k-meshes have 60 to 125 points.", "The Curie–Weiss temperature is much rougher than an ordering temperature, and can have the wrong sign where couplings compete.", "A coupling's neighbours are the number of such pairs that an atom of its first site has, on average.", "With the same couplings, quantum spins S would have mean-field and Curie–Weiss temperatures (S + 1)/S times as large as these classical ones.", "With a U the couplings and magnons may still be too strong. Classical spins order too low, which can hide that in the temperature.", "The remaining notes are on the crystal's structure and ground state.", "In our tests on oxides, the gap in r²SCAN with a U missed measured ones by 0.5 eV on average, and was about as often too wide as too narrow.", "r²SCAN+U can choose the wrong magnetic order, or give one to a crystal that really has none."], "caution": "The crystal's structure or ground state is in some doubt; see the notes after the results.", "values": {"curie_temperature_K": 30, "mean_field_temperature_K": 43, "curie_weiss_temperature_K": 43, "model_keeps_the_order": true, "magnon_bandwidth_meV": 43, "spin_wave_stiffness_meV_Å2": 47, "exchange_stiffness_pJ_per_m": 0.48, "mean_spins_with_what_they_induce_μB": {"Ni": 1.0}, "chief_couplings": [{"pair": "Ni–Ni", "distance_Å": 2.85, "neighbours": 2, "J_meV": 3.33}, {"pair": "Ni–Ni", "distance_Å": 3.16, "neighbours": 4, "J_meV": 0.82}, {"pair": "Ni–Ni", "distance_Å": 5.12, "neighbours": 8, "J_meV": 0.04}, {"pair": "Ni–Ni", "distance_Å": 5.64, "neighbours": 4, "J_meV": -0.18}, {"pair": "Ni–Ni", "distance_Å": 5.7, "neighbours": 2, "J_meV": -0.26}, {"pair": "Ni–Ni", "distance_Å": 5.7, "neighbours": 2, "J_meV": -0.05}, {"pair": "Ni–Ni", "distance_Å": 6.32, "neighbours": 4, "J_meV": 0.56}]}, "structure": {"origin_choice": 2, "cell": {"a": 5.696, "c": 9.745}, "sites": [["Ca", "4a", 0, 0.75, 0.125], ["Ni", "8d", 0, 0, 0.5], ["O", "16h", 0, 0.0328, 0.2747]], "relaxed_in": "r²SCAN+U (U = 2.4 eV on Ni)", "starting_structure": "a calculated one from the Materials Project"}, "ground_state": {"method": "r²SCAN+U", "program": "dft", "energy_above_hull_meV_per_atom": 99, "magnetic_order": "ferromagnetic"}, "notes_on_the_results": {"notes": ["They are fitted to E = −Σ J e·e over pairs of unit vectors, so a positive J favours parallel spins. There are 7 couplings, out to 6.3 Å, which take in those of longer bonds. The fit has no separate term for one bond within that reach, at 6.32 Å, so its coupling is either missing or taken in by others. The fit misses the energies by 0.00 meV per spin, where those energies span 11 meV per spin.", "All of one atom's couplings add up to: Ni +11.2 meV.", "In the model this order is stable against every small turn, so no spiral, canting or other order lies lower.", "The magnons are from linear spin-wave theory without anisotropy. Their stiffness is the geometric mean of three principal values that run from 43 to 58 meV Å².", "The remaining notes are on the crystal's structure and ground state.", "Another structure of this formula, one from the Materials Project in space group Pnma, lies 90 meV per atom below the crystal.", "The gap depends on the magnetic order: on the k-points of the final runs in r²SCAN+U, an order with opposed spins at +3.0 meV per Ni has a gap about 0.4 eV wider than the given order's."]}, "run_times": {"this_property": ["r²SCAN+U single point, 3 runs (14 atoms, 5×5×5 k-mesh, spin-polarised): 17 to 28 s each on 4 vCPUs (AMD EPYC), summing to 68 s.", "r²SCAN+U single point, 11 runs (28 atoms, spin-polarised): from 10 s (75 k-points) to 27 s (64 k-points) on 16 vCPUs (AMD EPYC), summing to 3.4 min.", "UppASD, classical Heisenberg Monte Carlo temperature scan with the model's ground state and spin waves (4 spins and 52 couplings per cell, supercells of some thousands of spins): 27 s on 16 vCPUs (AMD EPYC).", "Together these used 66 vCPU-minutes."]}}